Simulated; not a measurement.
{"formula": "Pr2GeI2", "space_group": "P-3m1", "property": "effective masses", "method": {"name": "r²SCAN+rVV10 without spin–orbit coupling or phonons, as the bare bands' conductivity masses, averaged over each edge's carriers at 300 K", "program": "Our DFT code and BoltzTraP2 26.3.1", "known_error": "We have no test with 4f electrons in the core, and in our tests on two lead chalcogenides, of whose gaps spin–orbit coupling takes much, masses without it were about four times the measured ones or more."}, "notes": ["A carrier's mass is the harmonic mean over directions.", "The distance to the next band is the least at one k-point, among the states within 0.1 eV of the edge.", "Spin–orbit coupling on its heavy atoms can change the masses markedly.", "Real 4f levels, which are left out, can lie within the gap, and then take the place of a band edge.", "Spin–orbit coupling splits a degenerate valence top, and can make the holes' density-of-states mass lighter.", "The remaining notes are on the crystal's structure and ground state.", "Pr is calculated as trivalent, with its 4f electrons held in the core, so their moment and levels are left out. Its PAW file is pslibrary's, regenerated with an added f projector that was set by agreement with VASP."], "caution": "Some of these results are doubtful; see the notes after them.", "structure": {"cell": {"a": 4.386, "c": 10.839}, "sites": [["Pr", "2d", "1/3", "2/3", 0.1527], ["Ge", "1a", 0, 0, 0], ["I", "2d", "1/3", "2/3", 0.6577]], "relaxed_in": "r²SCAN+rVV10", "starting_structure": "a calculated one, made by putting other elements into a structure from the Materials Project or the Crystallography Open Database and relaxing it with the learned potential PET-OMat"}, "values": {"electron_mass_mₑ": 0.29, "electron_masses_by_direction_mₑ": {"in the ab plane": 0.21, "along c": 1.2}, "electron_density_of_states_mass_mₑ": 1.0, "effective_density_of_conduction_states_at_300_K_per_cm3": 2.6e+19, "conduction_bottom_at": "M", "distance_to_the_next_conduction_band_eV": 2.43, "hole_mass_mₑ": 1.1, "hole_masses_by_direction_mₑ": {"in the ab plane": 0.79, "along c": 7.5}, "hole_density_of_states_mass_mₑ": 2.1, "effective_density_of_valence_states_at_300_K_per_cm3": 7.5e+19, "valence_top_at": "Γ", "distance_to_the_next_valence_band_eV": 0.0}, "ground_state": {"method": "r²SCAN+rVV10", "program": "our DFT code", "energy_above_hull_meV_per_atom": 0, "magnetic_order_without_4f_moments": "none"}, "notes_on_the_results": {"notes": ["Two bands meet at the valence top, to within 5 meV.", "Spin–orbit coupling, which is left out, may take much of so narrow a gap or invert it, which would make these masses false.", "The remaining notes are on the crystal's structure and ground state.", "A further run in VASP shows that spin–orbit coupling may open, close or invert a gap in the ground state.", "In r²SCAN+rVV10, a gap as narrow as this crystal's is often half the real one, or less."]}, "run_times": {"this_property": ["Our DFT code, r²SCAN+rVV10 single point with band energies (5 atoms, 144 k-points, bands at 50 k-points): 12 s on 4 vCPUs (Intel Xeon).", "Our DFT code, r²SCAN+rVV10 single point with band energies, 5 runs (5 atoms, 144 k-points): from 4 s (bands at 182 k-points) to 16 s (bands at 320 k-points) on 16 vCPUs, summing to 35 s.", "BoltzTraP2, band interpolation and Boltzmann transport (5 atoms, 3 bands, 699 irreducible k-points): 56 s on 4 vCPUs (AMD EPYC).", "Together these used 14 vCPU-minutes."]}}